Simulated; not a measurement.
{"formula": "C16H13Cl2N3S", "space_group": "C2/c", "property": "orbital make-up of the electronic states", "method": {"name": "r²SCAN+rVV10, with Löwdin's projections of the states", "program": "our DFT code", "known_error": "In our tests on 61 crystals, our DFT code and VASP agreed within 0.05 eV on a centre and 1 point on a share nine times in ten, but another choice of orbitals often changes a share by 10 to 60% of itself, and typically moves a centre by 0.1 eV, or by 0.3 for an early metal's d and 0.7 for a metal's p."}, "notes": ["Our DFT code projects the states on free atoms' orbitals, made orthogonal by Löwdin's method, and our own script averages over energy, so counts and shares are approximate.", "A shell's centre is the mean energy of the middle 80% of its filled states, over all its element's atoms, and its marks are the means around their 10% and 90% points. Its count includes its share of the bonds, so a formally empty shell has one too.", "Energies are from the valence-band top, and states are counted down to −12 eV. A shell may have gaps between its marks, so its centre is a mean and needn't be a level. Weight in a distant band can pull a mark far out, and the centre too.", "The shares of the highest filled and the lowest empty state are means over any states that are degenerate with them. Those within 0.3 eV can differ, since a flatter band nearby can outweigh that state.", "The rest of the states lies in shells that aren't named, such as most elements' outer s, or in no orbital, as between the atoms."], "caution": "Some of these results are doubtful; see the notes after them.", "structure": {"cell": {"a": 7.624, "b": 17.585, "c": 11.159, "beta": 91.51}, "sites": [["C", "4e", 0, 0.1917, 0.25], ["C", "4e", 0, 0.7924, 0.25], ["C", "8f", 0.0919, 0.0867, 0.8375], ["C", "8f", 0.0943, 0.1648, 0.8381], ["C", "8f", 0.1585, 0.4432, 0.4108], ["C", "8f", 0.1646, 0.4797, 0.8855], ["C", "8f", 0.183, 0.0385, 0.9271], ["C", "8f", 0.2338, 0.4177, 0.5184], ["C", "8f", 0.2436, 0.4309, 0.9679], ["H", "4e", 0, 1.0082, 0.25], ["H", "8f", 0.1194, 0.1581, 0.2455], ["H", "8f", 0.0984, 0.4028, 0.349], ["H", "8f", 0.1115, 0.4568, 0.8022], ["H", "8f", 0.1691, 0.1948, 0.9064], ["H", "8f", 0.2299, 0.3579, 0.542], ["H", "8f", 0.2473, 0.3705, 0.9493], ["N", "4e", 0, 0.9503, 0.25], ["N", "8f", 0.187, 0.0362, 0.4022], ["S", "4e", 0, 0.6959, 0.25], ["Cl", "8f", 0.0175, 0.2482, 0.3822]], "relaxed_in": "r²SCAN+rVV10", "starting_structure": "a measured one from the Crystallography Open Database"}, "values": {"filled_shells": {"C 2p": {"electrons_per_atom": 2.6, "centre_eV": -5.65, "lower_mark_eV": -9.6, "upper_mark_eV": -2.0}, "H 1s": {"electrons_per_atom": 0.7, "centre_eV": -6.68, "lower_mark_eV": -10.6, "upper_mark_eV": -3.8}, "N 2p": {"electrons_per_atom": 3.4, "centre_eV": -5.03, "lower_mark_eV": -10.3, "upper_mark_eV": -1.7}, "S 3p": {"electrons_per_atom": 4.5, "centre_eV": -1.03, "lower_mark_eV": -4.3, "upper_mark_eV": 0.0}, "Cl 3p": {"electrons_per_atom": 5.1, "centre_eV": -3.71, "lower_mark_eV": -6.7, "upper_mark_eV": -2.5}}, "shares_within_0.3_eV_of_the_valence_band_top_percent": {"S 3p": 80, "C 2p": 13, "N 2p": 4, "the rest": 3}, "shares_within_0.3_eV_of_the_conduction_band_bottom_percent": {"C 2p": 61, "N 2p": 24, "S 3p": 10, "the rest": 4}, "shares_of_the_highest_filled_state_percent": {"S 3p": 91, "C 2p": 4, "the rest": 4}, "shares_of_the_lowest_empty_state_percent": {"C 2p": 60, "N 2p": 24, "S 3p": 11, "H 1s": 1, "the rest": 5}}, "ground_state": {"method": "r²SCAN+rVV10", "program": "our DFT code", "energy_above_hull_meV_per_atom": 286, "magnetic_order": "none"}, "notes_on_the_results": {"notes": ["What a shell has below the lowest energy that is counted, as in the 2s bands of N, O and F, is left out, so its count can be short. That limit may run through a band here, so the marks and centres of H 1s and N 2p may depend on it.", "The remaining notes are on the crystal's structure and ground state.", "In our tests on crystals of molecules, so narrow a gap in r²SCAN+rVV10 was typically 25 to 40% narrower than HSE06's, which may itself be too narrow."]}, "run_times": {"this_property": ["Our DFT code, r²SCAN+rVV10 single point with density of states (70 atoms, 48 k-points, 320-point k-mesh for the density of states): 1.7 min on 16 vCPUs (AMD EPYC)."]}}